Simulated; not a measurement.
{"subject": "A step of wet etching: the Si–Si bond of SiH₃–SiH₃, attacked in water by HCl, with 3 further water molecules", "context": "The cluster is a free molecule that stands for one site of silicon, with no lattice to hold it. The etchant is met in hydrochloric acid and the SC-2 clean. Clusters and etchants are crossed systematically, so this needn't be a workable etch, and one step's rate isn't a film's etch rate.", "cluster_smiles": "[SiH3:1][SiH3:2]", "etchant_smiles": "[ClH:3]", "numbered_atoms": "1 is the centre, 2 leaves it, and 3 or an atom like it attacks. Protons on N, O, S and halogens are free to move, so the names are of the starting forms.", "total_charge": 0, "method": {"search": "A learned potential (OrbMol-v2), with a correction for the solvent that we fitted to DFT, searched at random for the complexes, intermediates and saddles, with protons passing directly or by way of the other molecules. It kept only paths on which the named etchant breaks the named bond, though a water may bind the centre too, and which leave the cluster's other bonds whole. So an attack by another of the molecules, on another bond or on a capping group may be faster. Most of that search ran on a quicker network that we taught to copy the potential, which then refined the lowest. All structures are closed shells, so no path by way of radicals, or of the solid's own electrons and holes, was searched.", "structures_and_vibrations": "B3LYP-D4 in PySCF, in a C-PCM continuum of water with SMD's radii (but at least 2 Å for metals), then converged the lowest candidates, followed each saddle downhill to both its ends by relaxations in short steps, and gave the vibrations, by differences of its forces. Its basis is def2-SVP on H to F, and def2-TZVP on heavier atoms without the main groups' f functions, with diffuse functions on N, chalcogens and halogens. Every structure, vibration and energy here is from DFT or beyond. ", "energies": "Final energies are single points by PySCF, in the def2-TZVPD basis with density fitting, in SMD's continuum of water at 25 °C, with SMD18's radii for Br and I and at least 2 Å for each metal. Elements past Kr have def2's scalar-relativistic core potentials, and there is no other relativity, no spin–orbit coupling and no counterpoise correction. The second continuum is C-PCM, with 1.2 times the van der Waals radii (1.32 Å for H, and at least 2.4 Å for metals) and no surface tensions. The values in a vacuum are on the same structures. There most ions with two or more negative charges don't bind their last electrons, which only the basis holds in. CCSD(T) is a composite estimate of its basis limit in a vacuum, with ωB97M-V's solvation energy added: Hartree–Fock in quadruple zeta, MP2's correlation extrapolated from triple and quadruple zeta (both by PySCF), and Psi4's DLPNO-CCSD(T) less its local MP2 in triple zeta, with its normal cut-offs, but for a tight one on pairs and looser ones on triples. The bases are jun-cc-pV(n+d)Z for H, B to F and Al to Cl, cc-pwCVnZ for the d block, and aug-cc-pwCVnZ less its highest diffuse shell for the heavier p block, with core potentials from Cu on. The d block's outer cores and the heavier p block's d shells are correlated, and other cores are frozen. On 14 small reactions of ours, the local approximation was 0.014 eV (0.6% of their mean size) from canonical CCSD(T) on average, and at most 0.04 eV (3%), and bound every complex a little too weakly.", "charges_and_bond_orders": "Charges, Wiberg's bond orders (both in intrinsic atomic orbitals) and frontier levels are ωB97M-V's in SMD. Atoms are numbered by their lines in that point's own structure, and angles are in degrees.", "free_energies": "A free energy adds to each method's energy the zero-point and thermal terms of a rigid rotor and harmonic oscillator, with Grimme's free-rotor entropy for soft modes, at 1 mol/L. Each state is the lowest arrangement that was found for it, with no symmetry number or entropy of conformers, so values are for one bond. Changes of conformer and of hydrogen bonds, the moves of protons away from an intermediate's centre or within the reactants' and products' complexes, and a metal's uptake of water are all taken to be fast.", "barriers_and_rates": "The barrier is the largest rise in free energy along the path, from the separate reactants, their complex, or any intermediate that is reached before that rise's top. B3LYP-D4, with estimated thermal terms, judges which minima off the path are so reached. But where such a minimum seemed deep enough to raise the barrier, and its way in lay within about 30 kJ/mol of that top, ωB97M-V at 25 °C settles it for all methods. Every method's barrier is along the path that is lowest by ωB97M-V, which needn't be its own lowest. Rates are Eyring's, with no tunnelling or recrossing. The continuum is that of pure water at 25 °C at every temperature, which is a rough stand-in for a hot or concentrated bath, and its own entropy is counted in the energy. Bringing molecules together costs a gas's entropy here, so a barrier from the separate reactants probably grows too fast with temperature, by roughly 15 kJ/mol in 100 K, and these rates give no reliable activation energy."}, "known_errors": "These calculations missed their check against measurements, in every method. On 31 measured rates of molecules in water, ωB97M-V's barriers are 13 kJ/mol (17%) off on average, which is over a hundredfold in rate. It orders 49 of 53 clearly different pairs of molecules' rates rightly, but its differences are about as far off as the measured ones are large. Against 19 etch rates of Si, Ge and their compounds, each taken as one site's barrier, it's 27 kJ/mol (30%) off, and orders only 16 of 21 clear pairs rightly, so it doesn't predict selectivities. Its 22 activation energies are 30 kJ/mol (51%) too low on average. No molecule tested an oxidation, fluoride's attack on Si, or any bond of Si or Ge but Si–O, and nothing tested HfO₂, ZrO₂, a low-k film or any III–V compound but AlN. For Si–Si and Si–H bonds, ωB97M-V's barriers are 4 kJ/mol (5%) off on average against five etch rates of silicon, in baths with no oxidant. In our own tests, three new searches in place of the one, with an earlier and less thorough way of following them up, moved 102 barriers by 4 kJ/mol (6%) on average, 13 of them by over 10, and by at most 26. Converging and vibrating the structures again in a triple-zeta basis on every atom moved 21 smaller cases' barriers by 1.2 kJ/mol (1.4%) on average, and by at most 4. The forces leave out the grid's response. Adding it, on a finer grid, moved 34 structures' free energies by 0.3 kJ/mol on average (0.4% of a typical barrier), and by at most 3.", "separate_reactants": {"about": "The zero of every level is the cluster alone at 1 mol/L, and the etchant together with its waters at 1 mol/L, each in the continuum. That leaves out the coming together of Cl⁻ and H₃O⁺ from a dilute bath, whose free energy is +22 kJ/mol by ωB97M-V at 1 mol/L, from three waters round each.", "cluster": {"centre": "Si1", "centre's_charge": 0.39, "centre's_neighbours": [{"atoms": "Si1–Si2", "group": "SiH₃, which leaves", "length_ang": 2.348, "bond_order": 1.01, "charge": 0.39}, {"atoms": "Si1–H3", "group": "H", "length_ang": 1.487, "bond_order": 0.96, "charge": -0.13, "angle_from_the_leaving_atom": 110}, {"atoms": "Si1–H4", "group": "H", "length_ang": 1.487, "bond_order": 0.96, "charge": -0.13, "angle_from_the_leaving_atom": 110}, {"atoms": "Si1–H5", "group": "H", "length_ang": 1.487, "bond_order": 0.96, "charge": -0.13, "angle_from_the_leaving_atom": 110}], "highest_filled_eV": -10.248, "lowest_empty_eV": 1.155}, "etchant_with_its_waters": {"molecules": "Cl⁻ + H₃O⁺ + 2 H₂O", "highest_filled_eV": -9.665}}, "mechanism": "direct: no adduct of the new group was found to lie on the path", "lowest_path_found": [{"point": "the reactants' complex", "molecules": "Si₂H₆ + Cl⁻ + H₃O⁺ + 2 H₂O", "free_energy_at_25_C_kJ_per_mol": {"ωB97M-V": 27.9, "PBE0-D3(BJ)": 28.8, "r²SCAN-D4": 29.4, "LC-ωPBE-D3(BJ)": 27.7, "CCSD(T)": 30.5, "ωB97M-V in C-PCM": 33.2}, "energy_without_thermal_terms_by_ωB97M-V_kJ_per_mol": -17.9, "centre": "Si1", "centre's_charge": 0.38, "centre's_neighbours": [{"atoms": "Si1–Si2", "group": "SiH₃, which leaves", "length_ang": 2.353, "bond_order": 1.01, "charge": 0.39}, {"atoms": "Si1–H7", "group": "H", "length_ang": 1.491, "bond_order": 0.95, "charge": -0.14, "angle_from_the_leaving_atom": 109}, {"atoms": "Si1–H8", "group": "H", "length_ang": 1.483, "bond_order": 0.96, "charge": -0.14, "angle_from_the_leaving_atom": 111}, {"atoms": "Si1–H9", "group": "H", "length_ang": 1.484, "bond_order": 0.97, "charge": -0.13, "angle_from_the_leaving_atom": 112}]}, {"point": "saddle 1", "what": "Between the two ends of its descents, Si1–Cl3 forms, Si1–Si2 breaks and H18 moves from O6 to Si2.", "unstable_mode_per_cm": "91i", "that_mode_mostly_changes": ["Si1–Si2", "Si2–H18"], "free_energy_at_25_C_kJ_per_mol": {"ωB97M-V": 131.4, "PBE0-D3(BJ)": 131.6, "r²SCAN-D4": 135.8, "LC-ωPBE-D3(BJ)": 140.3, "CCSD(T)": 137.7, "ωB97M-V in C-PCM": 140.2}, "energy_without_thermal_terms_by_ωB97M-V_kJ_per_mol": 98.5, "centre": "Si1", "centre's_charge": 0.72, "centre's_neighbours": [{"atoms": "Si1–Si2", "group": "SiH₃, which leaves", "length_ang": 3.09, "bond_order": 0.26, "charge": -0.13}, {"atoms": "Si1–Cl3", "group": "Cl", "length_ang": 2.174, "bond_order": 0.7, "charge": -0.46, "hydrogen_bonds_accepted": 0, "angle_from_the_leaving_atom": 167}, {"atoms": "Si1–H7", "group": "H", "length_ang": 1.471, "bond_order": 0.93, "charge": -0.14, "angle_from_the_leaving_atom": 85}, {"atoms": "Si1–H8", "group": "H", "length_ang": 1.471, "bond_order": 0.92, "charge": -0.15, "angle_from_the_leaving_atom": 85}, {"atoms": "Si1–H9", "group": "H", "length_ang": 1.473, "bond_order": 0.91, "charge": -0.14, "angle_from_the_leaving_atom": 66}], "other_changing_bonds": [{"atoms": "Si2–H18", "length_ang": 2.162, "bond_order": 0.23}, {"atoms": "O6–H18", "length_ang": 1.052, "bond_order": 0.62}], "other_imaginary_modes_counted_as_real_per_cm": ["75i"]}, {"point": "the products' complex", "molecules": "SiH₅OCl + SiH₄ + 2 H₂O", "free_energy_at_25_C_kJ_per_mol": {"ωB97M-V": -44.2, "PBE0-D3(BJ)": -18.9, "r²SCAN-D4": -22.0, "LC-ωPBE-D3(BJ)": -33.5, "CCSD(T)": -42.0, "ωB97M-V in C-PCM": -46.8}, "energy_without_thermal_terms_by_ωB97M-V_kJ_per_mol": -73.4, "centre": "Si1", "centre's_charge": 0.85, "centre's_neighbours": [{"atoms": "Si1–Si2", "group": "SiH₄, which leaves", "length_ang": 4.182, "bond_order": 0, "charge": 0.58}, {"atoms": "Si1–Cl3", "group": "Cl", "length_ang": 2.325, "bond_order": 0.55, "charge": -0.59, "hydrogen_bonds_accepted": 0}, {"atoms": "Si1–O6", "group": "OH₂", "length_ang": 1.964, "bond_order": 0.36, "charge": -0.73, "hydrogen_bonds_accepted": 0}, {"atoms": "Si1–H7", "group": "H", "length_ang": 1.474, "bond_order": 0.92, "charge": -0.18}, {"atoms": "Si1–H8", "group": "H", "length_ang": 1.472, "bond_order": 0.92, "charge": -0.17}, {"atoms": "Si1–H9", "group": "H", "length_ang": 1.473, "bond_order": 0.92, "charge": -0.16}], "imaginary_modes_counted_as_real_per_cm": ["112i", "8i"]}], "barrier": {"at_25_C_kJ_per_mol": {"ωB97M-V": 131.4, "PBE0-D3(BJ)": 131.6, "r²SCAN-D4": 135.8, "LC-ωPBE-D3(BJ)": 140.3, "CCSD(T)": 137.7, "ωB97M-V in C-PCM": 140.2}, "range_over_the_methods_kJ_per_mol": 8.9, "that_range_as_percent_of_ωB97M-V's_barrier": 7, "by_ωB97M-V_it_runs": "from the separate reactants to saddle 1", "its_parts_by_ωB97M-V_kJ_per_mol": {"energy_in_a_vacuum": 98.1, "the_continuum": 0.4, "zero_point_energy": -3.7, "thermal_enthalpy": 6.7, "minus_T_times_entropy": 30.0}, "the_same_rise_by_the_structures'_B3LYP-D4_kJ_per_mol": 146.5}, "rates": [{"celsius": 25, "barrier_by_ωB97M-V_kJ_per_mol": 131.4, "log10_of_the_rate_per_second_with_1_mol_per_L_of_etchant_with_its_parts_together": {"ωB97M-V": -10.2, "PBE0-D3(BJ)": -10.3, "r²SCAN-D4": -11.0, "LC-ωPBE-D3(BJ)": -11.8, "CCSD(T)": -11.3, "ωB97M-V in C-PCM": -11.8}}, {"celsius": 80, "barrier_by_ωB97M-V_kJ_per_mol": 138.0, "log10_of_the_rate_per_second_with_1_mol_per_L_of_etchant_with_its_parts_together": {"ωB97M-V": -7.6, "PBE0-D3(BJ)": -7.6, "r²SCAN-D4": -8.2, "LC-ωPBE-D3(BJ)": -8.9, "CCSD(T)": -8.5, "ωB97M-V in C-PCM": -8.9}}], "net_reaction": {"about": "That bond's reaction with the neutral reagent, between separate molecules in the continuum with no explicit water, each at 1 mol/L but for water, which is pure. Against eight measured equilibria, ωB97M-V's net reactions are 28 kJ/mol (109%) too favourable for the four in which HF replaces a borate's OH, and 6 (47%) off on average for the rest.", "smiles": "Cl + [SiH3][SiH3] >> [SiH3]Cl + [SiH4]", "free_energy_at_25_C_kJ_per_mol": {"ωB97M-V": -89.6, "PBE0-D3(BJ)": -73.9, "r²SCAN-D4": -81.3, "LC-ωPBE-D3(BJ)": -77.2, "CCSD(T)": -85.0, "ωB97M-V in C-PCM": -87.4}, "energy_without_thermal_terms_by_ωB97M-V_kJ_per_mol": -89.1}, "other_saddles_or_held_points": {"about": "These are the structures' own B3LYP-D4 energies, with no thermal terms, above the reactants' complex. None is on the paths above.", "list": [{"between": ["the products' complex", "an intermediate with the bond broken and a new group on the centre"], "is_a_saddle": true, "energy_kJ_per_mol": 133.3, "changing_bonds_ang": ["Si–H 2.21", "O–H 1.12", "O–H 1.32", "O–H 1.03"]}, {"between": ["the reactants' complex", "an intermediate with the bond broken and a new group on the centre"], "is_a_saddle": false, "energy_kJ_per_mol": 134.7, "changing_bonds_ang": ["Si–Si 3.82"]}]}, "starts_in_the_search": 9525, "doubts": ["Some of these results are doubtful; see the notes after them."], "series": ["Si–SiH₃, with H or SiH₃ on the centre, in which what changes is the number of SiH₃ groups on the centre", "Si–SiH₃, with H or OH on the centre, in which what changes is the number of OH groups on the centre", "Si–SiH₃, with H or F on the centre, in which what changes is the number of F groups on the centre", "MH₃–M′H₃, in which what changes is the elements M and M′", "Si–SiH₃, with H or NH₂ on the centre, in which what changes is the number of NH₂ groups on the centre", "SiH₃–SiH₃ with each etchant"], "structures_ang": {"the separate cluster": ["Si 0.959 0.636 -0.232", "Si -0.959 -0.636 0.233", "H 0.786 1.385 -1.506", "H 1.211 1.614 0.860", "H 2.148 -0.247 -0.360", "H -1.225 -1.594 -0.873", "H -0.777 -1.407 1.492", "H -2.143 0.249 0.387"], "the reactants' complex": ["Si -0.912 -0.513 1.805", "Si -2.734 -0.855 0.357", "Cl 0.302 -1.814 -1.390", "O 2.682 -0.510 0.062", "O 1.959 1.832 -0.472", "O 0.009 1.198 -1.910", "H -1.416 -0.053 3.131", "H -0.001 0.539 1.292", "H -0.141 -1.761 2.032", "H -2.878 -2.283 -0.021", "H -3.993 -0.446 1.042", "H -2.615 -0.031 -0.873", "H 0.015 0.208 -1.795", "H 3.511 -0.759 -0.379", "H 1.967 -1.032 -0.396", "H 2.326 0.878 -0.209", "H 1.663 2.270 0.346", "H 1.104 1.642 -1.064", "H -0.847 1.490 -1.557"], "saddle 1": ["Si -2.205 -0.340 1.335", "Si 0.358 -1.943 0.698", "Cl -4.074 0.443 2.124", "O 2.016 0.290 -2.755", "O 0.574 2.775 0.340", "O 0.077 0.688 -1.098", "H -2.567 -0.605 -0.066", "H -1.298 0.796 1.565", "H -2.007 -1.519 2.195", "H 0.849 -2.007 2.128", "H 1.643 -2.299 -0.030", "H -0.369 -3.266 0.597", "H 1.496 2.808 0.646", "H 1.704 0.021 -3.635", "H 2.577 -0.444 -2.454", "H 0.045 2.706 1.152", "H 0.303 1.510 -0.531", "H 0.036 -0.140 -0.452", "H 0.840 0.527 -1.759"], "the products' complex": ["Si -0.879 -0.252 -1.177", "Si 1.929 -2.894 0.443", "Cl -1.225 -2.372 -2.067", "O -2.629 2.711 0.708", "O 1.562 1.640 1.131", "O -0.551 1.557 -0.488", "H -1.161 -0.743 0.184", "H 0.505 -0.235 -1.676", "H -1.980 0.315 -1.974", "H 3.090 -3.325 1.263", "H 1.602 -1.485 0.769", "H 2.278 -3.004 -0.994", "H -3.349 2.079 0.864", "H -3.025 3.401 0.151", "H 0.237 1.625 0.127", "H 1.817 0.723 1.326", "H 2.341 2.022 0.695", "H -1.328 1.997 -0.034", "H 0.766 -3.760 0.749"]}, "notes_on_the_results": {"doubts": ["For the products' complex: a further imaginary mode of 112i cm⁻¹ remained, though it was pushed along that mode and relaxed again."]}, "run_times": ["search by a learned potential (OrbMol-v2) plus a model of solvation, 2 runs (11 to 19 atoms): 124 to 1,349 s each on 16 vCPUs (AMD EPYC).", "convergence of saddles, with the descents to their ends, by B3LYP-D4 in C-PCM water, in PySCF, 4 runs (19 atoms): 284 to 1,897 s each on 8 vCPUs (AMD EPYC, Intel Xeon).", "relaxation of the lowest candidates by B3LYP-D4 in C-PCM water, in PySCF, 3 runs (19 atoms): 160 to 286 s each on 8 vCPUs (AMD EPYC, Intel Xeon).", "vibrations by B3LYP-D4 in C-PCM water, in PySCF, 3 runs (19 atoms): 216 to 274 s each on 16 vCPUs (AMD EPYC).", "search by a learned potential (OrbMol-v2) plus a model of solvation, 4 runs (2 to 8 atoms): 9 to 21 s each on 4 vCPUs (AMD EPYC).", "relaxation of the lowest candidates by B3LYP-D4 in C-PCM water, in PySCF, 5 runs (2 to 11 atoms): 15 to 324 s each on 4 vCPUs (AMD EPYC).", "vibrations by B3LYP-D4 in C-PCM water, in PySCF, 5 runs (2 to 11 atoms): 7 to 170 s each on 4 vCPUs (AMD EPYC).", "def2-TZVPD single points in PySCF, in four functionals in SMD water, and in ωB97M-V also in C-PCM and a vacuum, 8 runs (2 to 19 atoms): 9 to 276 s each on 4 vCPUs (AMD EPYC)."]}